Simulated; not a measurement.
{"formula": "Ca2RuPdN", "space_group": "P4/mmm", "property": "relaxed structure and formation energy", "method": {"name": "r²SCAN", "program": "dft", "known_error": "On compounds other than oxides and halides in our tests, it missed measured formation enthalpies by 0.06 eV per atom and volumes by 1.6% on average. Its competing phases and elements may have used any of our builds. Put on one zero, their energies agreed within 0.13 meV per atom in nine of ten, but about one magnetic run in fifty ended in another state."}, "notes": ["A learned potential took the relaxation's first steps, and DFT finished it. No distortion of lower symmetry was looked for, except any that an order of spins or orbitals brings, so the crystal may be unstable against one.", "The hull is built from a list of measured and predicted phases of these elements, in the same method. Most of those were relaxed by a learned potential and then loosely by DFT, which in a few left the potential's cell as it was.", "In our tests the cohesive energies of 22 transition metals missed by 0.4 eV per atom on average, and a compound carries its elements' errors in proportion.", "The states at the Fermi level are averaged over about 0.1 eV.", "Our list of phases has no other structure of this formula, so none was compared."], "values": {"formation_energy_eV_per_atom": -0.586, "energy_above_hull_meV_per_atom": 105, "cohesive_energy_eV_per_atom": 4.46, "band_gap_eV": 0.0, "states_at_fermi_level_per_eV_per_atom": 0.41, "unenhanced_sommerfeld_coefficient_mJ_per_K2_per_mol_of_atoms": 0.96, "density_g_per_cm3": 5.51, "volume_Å3_per_atom": 18.18, "magnetic_order": "none", "dimensions_of_bonding": 3, "is_polar": false, "nearest_neighbours_Å": {"Ru–N": 1.88, "Ca–N": 2.46, "Ca–Pd": 3.1}, "neighbours": {"Ca": "2 N at 2.46 Å (180° apart), 4 Ru at 3.10 Å and 4 Pd at 3.10 Å", "Ru": "2 N at 1.88 Å (180° apart), 8 Ca at 3.10 Å and 4 Pd at 3.48 Å", "Pd": "8 Ca at 3.10 Å and 4 Ru at 3.48 Å", "N": "2 Ru at 1.88 Å (180° apart) and 4 Ca at 2.46 Å [NRu₂Ca₄ octahedron]"}, "shortest_distances_of_other_pairs_Å": {"Ca–Ca": 3.48, "Ru–Ru": 3.76, "Pd–Pd": 3.76}, "lowest_mixture_of_other_formulas": [{"formula": "Ca3N2", "space_group": "Ia-3", "share_of_atoms": 0.5, "formation_energy_eV_per_atom": -0.953, "structure_is_from": "the Materials Project"}, {"formula": "CaPd2", "space_group": "Fd-3m", "share_of_atoms": 0.3, "formation_energy_eV_per_atom": -0.716, "structure_is_from": "the Materials Project"}, {"formula": "Ru", "share_of_atoms": 0.2}], "energy_above_that_mixture_meV_per_atom": 105}, "structure": {"cell": {"a": 4.915, "c": 3.764}, "sites": [["Ca", "2e", 0, 0.5, 0.5], ["Ru", "1a", 0, 0, 0], ["Pd", "1c", 0.5, 0.5, 0], ["N", "1b", 0, 0, 0.5]], "relaxed_in": "r²SCAN", "before_relaxation": {"source": "a calculated one from the Alexandria database", "space_group": "P4/mmm", "cell": {"a": 4.967, "c": 3.788}, "sites": [["Ca", "2e", 0, 0.5, 0.5], ["Ru", "1a", 0, 0, 0], ["Pd", "1c", 0.5, 0.5, 0], ["N", "1b", 0, 0, 0.5]]}}, "notes_on_the_results": {"notes": ["The formation energy is relative to fcc Ca, hcp Ru, fcc Pd (ferromagnetic in r²SCAN, unlike the real metal; the moments lower that metal by about 10 meV per Pd atom) and N₂ molecules.", "No lower state came from starting with parallel or opposed spins."]}, "run_times": {"relaxation_and_ground_state": ["The learned potential PET-MAD, first guess at the structure, which DFT may not use (5 atoms): 11 s on 4 vCPUs (AMD EPYC).", "r²SCAN single point, 13 runs: from 5 s (5 atoms, 384 k-points, light settings) to 34 s (10 atoms, 192 k-points, spin-polarised, light settings) on 4 vCPUs (Intel Xeon), summing to 3.4 min.", "r²SCAN relaxation, 2 runs (5 atoms): 18 s (432 k-points, 5 steps) and 25 s (882 k-points, 4 steps) on 4 vCPUs (Intel Xeon).", "r²SCAN single point with band energies (5 atoms, 448 k-points, bands at 229 k-points): 27 s on 4 vCPUs (Intel Xeon).", "Together these used 19 vCPU-minutes."]}}